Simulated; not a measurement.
{"formula": "Nb3Fe8Al", "space_group": "P3m1", "property": "magnetic ground state among collinear orders", "method": {"name": "r²SCAN", "program": "dft", "known_error": "On metals of V to Ni other than oxides and halides in our tests, it told rightly whether a magnet has a net moment or is an antiferromagnet in 82 of 96, made strong magnets' net moments 14% too large on average, and gave moments to 13 of 22 that have no magnetic order. Its competing phases and elements may have used any of our builds. Put on one zero, their energies agreed within 0.13 meV per atom in nine of ten, but about one magnetic run in fifty ended in another state."}, "notes": ["The moments are spins alone, and a site's is that within a sphere whose radius is about 0.4 of its atom's shortest bond.", "A label such as Nb1 counts that element's sites, in the structure's order.", "The polarisation is averaged over about 0.1 eV.", "Moments that are too large can reverse the polarisation's sign, as they do in iron.", "r²SCAN puts the magnetic metals Cr, Fe and Co too low in energy beside many of their compounds, so one that has been made can seem unstable, most of all where that element is among its competing phases.", "In our tests r²SCAN made most magnetic metals' net moments too large, a few by over half. A weak moment can be several times too large, and even a large one may not be real."], "caution": "Some of these results are doubtful; see the notes after them.", "structure": {"cell": {"a": 4.849, "c": 7.88}, "sites": [["Nb", "1a", 0, 0, 0], ["Nb", "1a", 0, 0, 0.3851], ["Nb", "1b", "1/3", "2/3", 0.5072], ["Fe", "1c", "2/3", "1/3", 0.4424], ["Fe", "1c", "2/3", "1/3", 0.942], ["Fe", "3d", 0.4972, 0.5028, 0.192], ["Fe", "3d", 0.8347, 0.1653, 0.6945], ["Al", "1b", "1/3", "2/3", 0.8828]], "relaxed_in": "r²SCAN", "starting_structure": "a calculated one from the Materials Project"}, "values": {"magnetic_order": "ferrimagnetic", "kind_of_order_is_decided_in_this_method": false, "net_moment_μB_per_formula_unit": 16.16, "magnetisation_T": 1.17, "site_moments_μB": {"Nb1": -0.77, "Nb2": -0.34, "Nb3": -0.52, "Fe1": 2.53, "Fe2": 2.44, "Fe3": 2.43, "Fe4": 2.42, "Al": -0.11}, "spin_polarisation_at_fermi_level_percent": 29, "list_of_orders": [{"order": "parallel spins on Fe1, Fe2, Fe3 and Fe4 with Nb1 and Nb3 opposed", "energy_meV_per_magnetic_atom": 0}, {"order": "spins opposed in none of the Fe2–Fe4 pairs at 2.41 Å, none of the Fe2–Fe3 pairs at 2.43 Å, all of the Fe1–Fe3 pairs at 2.43 Å and none of the Fe1–Fe4 pairs at 2.44 Å", "energy_meV_per_magnetic_atom": 4.7}, {"order": "spins opposed in all of the Fe2–Fe4 pairs at 2.41 Å, none of the Fe2–Fe3 pairs at 2.43 Å, all of the Fe1–Fe3 pairs at 2.43 Å and none of the Fe1–Fe4 pairs at 2.44 Å", "energy_meV_per_magnetic_atom": 25}]}, "ground_state": {"method": "r²SCAN", "program": "dft", "energy_above_hull_meV_per_atom": 42}, "notes_on_the_results": {"notes": ["By their coarse meshes of k-points, the list's energies can be several meV off.", "The magnetic order is undecided, since the lowest states are too close to rank with confidence. One of them has opposed spins and no net moment, and the values are for another.", "This is the lowest state found from 20 collinear starts. The list's distances and energies, per Fe, are from rougher runs with fewer k-points, on the structure relaxed from parallel spins. With the two compared states relaxed and with the full k-points, the best other state whose large spins aren't parallel lies 1.5 meV per Fe higher. The list leaves out further states, from +29 up."]}}